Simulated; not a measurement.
{"formula": "La2CuSn", "space_group": "P2_1/m", "property": "electric field gradients and quadrupole couplings", "method": {"name": "r²SCAN", "program": "dft", "known_error": "In our tests on 74 crystals, none a known magnet or with a U, 83 quadrupole couplings lay typically 10% from the measured ones, but small ones can be far off, and in four salts with nearly degenerate d orbitals Fe's Mössbauer splittings were mostly 1.6 to 3 times too large."}, "notes": ["The gradients are for atoms at rest. Vzz is the tensor's principal value of largest size. A coupling is the size of eQVzz/h, for the isotope's tabulated quadrupole moment Q (Stone, IAEA, INDC(NDS)-0833, 2021). A site's number counts its element's sites in the structure's order.", "Spin–orbit coupling is left out, which can move the gradients at and beside Sn. In our tests it moved some heavy elements' by next to nothing, and Bi's in Bi₂Se₃ by over half.", "The gradients are those of the magnetic state, whose order, uneven filling of the orbitals or slight distortion can give a site a gradient or an asymmetry that the structure's symmetry forbids. Where it makes a site's atoms differ, the largest is given. An NQR line leaves out the hyperfine field of that order, which would split it.", "The remaining notes are on the crystal's structure and ground state.", "r²SCAN can give a metal moments that are too large, or that the real one lacks, and can choose the wrong order."], "caution": "Some of these results are doubtful; see the notes after them.", "values": {"sites": {"La1": {"Vzz_1e21_V_per_m2": -3.55, "asymmetry": 0.63, "isotope": "139La", "quadrupole_coupling_size_MHz": 17.7, "highest_NQR_line_MHz": 3.63}, "La2": {"Vzz_1e21_V_per_m2": 3.42, "asymmetry": 0.34, "isotope": "139La", "quadrupole_coupling_size_MHz": 17.0, "highest_NQR_line_MHz": 3.61}, "Cu": {"Vzz_1e21_V_per_m2": 7.75, "asymmetry": 0.17, "Vzz_axis": "along c", "isotope": "63Cu", "quadrupole_coupling_size_MHz": 41.2, "highest_NQR_line_MHz": 20.7}, "Sn": {"Vzz_1e21_V_per_m2": 3.62, "asymmetry": 0.21}}}, "structure": {"cell": {"a": 6.502, "b": 4.452, "c": 8.574, "beta": 109.82}, "sites": [["La", "2e", 0.2077, 0.25, 0.4028], ["La", "2e", 0.2128, 0.25, 0.9483], ["Cu", "2e", 0.6165, 0.25, 0.7788], ["Sn", "2e", 0.6554, 0.25, 0.2926]], "relaxed_in": "r²SCAN", "starting_structure": "a calculated one from the Alexandria database"}, "ground_state": {"method": "r²SCAN", "program": "dft", "energy_above_hull_meV_per_atom": 86, "magnetic_order": "ferromagnetic", "kind_of_order_is_decided_in_this_method": false}, "notes_on_the_results": {"notes": ["By Löwdin's projections, Cu's d orbitals hold 9.72 electrons, and dxy + dx²−y² − (dxz + dyz)/2 − dz² is −0.01, with z along the axis of Vzz. These counts move charge from anions to cations, so they compare only between sites with like neighbours, and to about 0.03 electron. A positive imbalance makes Vzz more positive, but uneven p orbitals, which aren't counted, often outweigh it.", "At La1, La2 and Sn, a coarser mesh of k-points may change the gradient by up to a quarter, or by 0.04 × 10²¹ V/m² where it is small.", "The remaining notes are on the crystal's structure and ground state.", "The magnetic order is undecided, since the lowest states are too close to rank with confidence."]}, "run_times": {"this_property": ["r²SCAN single point with electric field gradients, 2 runs (8 atoms, spin-polarised): 2.3 min (864 k-points) and 5.0 min (1,680 k-points) on 16 vCPUs (Intel Xeon).", "r²SCAN single point (8 atoms, 384 k-points, spin-polarised): 81 s on 16 vCPUs (Intel Xeon).", "Together these used 2.3 vCPU-hours."]}}